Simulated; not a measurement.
{"formula": "La4SiPBr2", "space_group": "P2/m", "property": "electric field gradients and quadrupole couplings", "method": {"name": "r²SCAN+rVV10", "program": "dft", "known_error": "In our tests on 74 crystals, 83 quadrupole couplings of various elements lay typically 10% from the measured ones, and within 25% four times in five, though small ones can be far off."}, "notes": ["The gradients are for atoms at rest. Vzz is the tensor's principal value of largest size. A coupling is the size of eQVzz/h, for the isotope's tabulated quadrupole moment Q (Stone, IAEA, INDC(NDS)-0833, 2021). A site's number counts its element's sites in the structure's order."], "caution": "Some of these results are doubtful; see the notes after them.", "values": {"sites": {"La1": {"Vzz_1e21_V_per_m2": 3.56, "asymmetry": 0.45, "isotope": "139La", "quadrupole_coupling_size_MHz": 17.7, "highest_NQR_line_MHz": 3.72}, "La2": {"Vzz_1e21_V_per_m2": 4.03, "asymmetry": 0.54, "isotope": "139La", "quadrupole_coupling_size_MHz": 20.1, "highest_NQR_line_MHz": 4.17}, "Si": {"Vzz_1e21_V_per_m2": 0.97, "asymmetry": 0.07}, "P": {"Vzz_1e21_V_per_m2": 1.32, "asymmetry": 0.24}, "Br1": {"Vzz_1e21_V_per_m2": -1.49, "asymmetry": 0.57, "Vzz_axis": "along c", "isotope": "79Br", "quadrupole_coupling_size_MHz": 11.1, "highest_NQR_line_MHz": 5.86}, "Br2": {"Vzz_1e21_V_per_m2": -1.59, "asymmetry": 0.18, "Vzz_axis": "at 42° to its shortest bond (to La)", "isotope": "79Br", "quadrupole_coupling_size_MHz": 11.8, "highest_NQR_line_MHz": 5.95}}}, "structure": {"cell": {"a": 7.432, "b": 4.305, "c": 7.751, "beta": 108.8}, "sites": [["La", "2m", 0.2651, 0, 0.7879], ["La", "2n", 0.2416, 0.5, 0.2157], ["Si", "1a", 0, 0, 0], ["P", "1e", 0.5, 0.5, 0], ["Br", "1f", 0, 0.5, 0.5], ["Br", "1g", 0.5, 0, 0.5]], "relaxed_in": "r²SCAN+rVV10", "starting_structure": "a calculated one from the Alexandria database"}, "ground_state": {"method": "r²SCAN+rVV10", "program": "dft", "energy_above_hull_meV_per_atom": 0, "magnetic_order": "none"}, "notes_on_the_results": {"notes": ["By Löwdin's projections, Br1's p orbital along the axis of Vzz holds 1.76 electrons, and the two across it 1.78 each on average; Br2's p orbital along the axis of Vzz holds 1.76 electrons, and the two across it 1.77 each on average. These counts move charge from anions to cations, so they compare only between sites with like neighbours, and to about 0.03 electron. In our tests an imbalance of under 0.2 electron followed the gradient poorly.", "At La1, La2, Si and P, a coarser mesh of k-points may change the gradient by up to a quarter, or by 0.04 × 10²¹ V/m² where it is small."]}, "run_times": {"this_property": ["r²SCAN+rVV10 single point with electric field gradients, 2 runs (8 atoms): 15 s (768 k-points) and 20 s (1,760 k-points) on 16 vCPUs (AMD EPYC).", "r²SCAN+rVV10 single point (8 atoms, 384 k-points): 8 s on 16 vCPUs (AMD EPYC).", "Together these used 11 vCPU-minutes."]}}